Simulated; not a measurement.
{"formula": "C20H8CoN6S8", "space_group": "P-1", "property": "magnetic ground state among collinear orders", "method": {"name": "r²SCAN+rVV10", "program": "dft", "known_error": "On insulators without a U in our tests, it told rightly whether a magnet has a net moment or is an antiferromagnet in 124 of 135, missed measured ordered moments by 0.4 μB on average, and gave an order to 9 of 22 that really have none. Its competing phases and elements may have used any of our builds. Put on one zero, their energies agreed within 0.13 meV per atom in nine of ten, but about one magnetic run in fifty ended in another state."}, "notes": ["The moments are spins alone, and a site's is that within a sphere whose radius is about 0.4 of its atom's shortest bond.", "A label such as N2 counts that element's sites, in the structure's order.", "Without a U, the gap in r²SCAN+rVV10 of a compound with moments on an open d shell can be several times too narrow."], "caution": "Some of these results are doubtful; see the notes after them.", "structure": {"cell": {"a": 6.892, "b": 7.116, "c": 12.791, "alpha": 78.6, "beta": 79.3, "gamma": 71.86}, "sites": [["Co", "1a", 0, 0, 0], ["C", "2i", 0.0655, 0.3338, 0.648], ["C", "2i", 0.115, 0.8404, 0.6695], ["C", "2i", 0.1223, 0.8773, 0.773], ["C", "2i", 0.1431, 0.3465, 0.739], ["C", "2i", 0.2036, 0.2798, 0.5585], ["C", "2i", 0.3095, 0.8422, 0.8089], ["C", "2i", 0.3573, 0.3029, 0.7391], ["C", "2i", 0.4165, 0.2365, 0.5589], ["C", "2i", 0.4992, 0.759, 0.7483], ["C", "2i", 0.4962, 0.2457, 0.6485], ["N", "2i", 0.116, 0.8072, 0.5842], ["N", "2i", 0.1881, 0.4143, 0.9198], ["N", "2i", 0.3415, 0.3163, 0.2967], ["H", "2i", 0.0988, 0.6285, 0.3528], ["H", "2i", 0.1461, 0.2701, 0.4872], ["H", "2i", 0.3391, 0.7909, 0.3515], ["H", "2i", 0.4786, 0.8044, 0.5124], ["S", "2i", 0.0034, 0.4126, 0.8596], ["S", "2i", 0.1033, 0.0374, 0.1437], ["S", "2i", 0.3196, 0.8885, 0.9345], ["S", "2i", 0.4163, 0.3268, 0.8596]], "relaxed_in": "r²SCAN+rVV10", "starting_structure": "a measured one from the Crystallography Open Database"}, "values": {"magnetic_order": "ferromagnetic", "kind_of_order_is_decided_in_this_method": false, "net_moment_μB_per_formula_unit": 1.0, "magnetisation_T": 0.02, "site_moments_μB": {"Co": 1.03, "N2": -0.03}, "list_of_orders": [{"order": "spins opposed in none of the Co–Co pairs at 6.89 Å, all at 7.12 Å and none at 12.79 Å", "energy_meV_per_magnetic_atom": -0.1}, {"order": "spins opposed in none of the Co–Co pairs at 6.89 Å, all at 7.12 Å and all at 12.79 Å", "energy_meV_per_magnetic_atom": -0.1}, {"order": "spins opposed in none of the Co–Co pairs at 6.89 Å, none at 7.12 Å and all at 12.79 Å", "energy_meV_per_magnetic_atom": 0.0}, {"order": "parallel spins", "energy_meV_per_magnetic_atom": 0}, {"order": "spins opposed in all of the Co–Co pairs at 6.89 Å, all at 7.12 Å and none at 12.79 Å", "energy_meV_per_magnetic_atom": 0.0}]}, "ground_state": {"method": "r²SCAN+rVV10", "program": "dft", "energy_above_hull_meV_per_atom": 363}, "notes_on_the_results": {"notes": ["By their coarse meshes of k-points, the list's energies can be several meV off.", "The lowest orders that were compared lie within 1 meV per magnetic atom of each other, so in this method the crystal would order only below about 10 K, if at all, unless other pairs of spins couple more strongly.", "The magnetic order is undecided, since the lowest states are too close to rank with confidence. One of them has opposed spins and no net moment, and the values are for another.", "No state is clearly lower than this one, of those found from nine collinear starts. The list's distances and energies, per Co, are from rougher runs with fewer k-points, on the structure relaxed from parallel spins. With the full k-points, and relaxed only where that promised a gain, the best other state lies 0.1 meV per Co lower. That is so slight that parallel spins are shown by convention. In the rougher runs, an opposed order at 0.0 meV per Co has a gap in r²SCAN+rVV10 that is 0.05 eV wider than parallel spins'. The list leaves out further states, from 0.0 up.", "Other spin states of Co were relaxed from the one that is given, of a net 1 μB per Co, with any net moment held. They kept its symmetry, so another distortion could lower them. The state of 3 μB lies 526 meV per Co higher. Holding a net 5 μB per Co in place of 1 costs 2.1 eV with no atom moved, so that wasn't relaxed."]}}